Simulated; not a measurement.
{"formula": "Mg2TaAlB8", "space_group": "P6/mmm", "property": "relaxed structure and formation energy", "method": {"name": "r²SCAN", "program": "dft", "known_error": "On alloys and other crystals with few anions or none in our tests, it missed measured formation enthalpies by 0.05 eV per atom and volumes by 1.5% on average. Its competing phases and elements may have used one too. Put on one zero, their energies agreed within 0.13 meV per atom in nine of ten, but about one magnetic run in fifty ended in another state."}, "notes": ["A learned potential took the relaxation's first steps, and DFT finished it. No distortion of lower symmetry was looked for, except any that an order of spins or orbitals brings, so the crystal may be unstable against one.", "The values with spin–orbit coupling rest on a further run, with no atom moved. All the others leave it out.", "The hull is built from a list of measured and predicted phases of these elements, in the same method. Most of those were relaxed by a learned potential and then loosely by DFT, which in a few left the potential's cell as it was.", "In our tests the cohesive energies of 22 transition metals missed by 0.4 eV per atom on average, and a compound carries its elements' errors in proportion.", "The states at the Fermi level are averaged over about 0.1 eV.", "A label such as B1 counts that element's sites, in the structure's order.", "Our list of phases has no other structure of this formula, so none was compared."], "values": {"formation_energy_eV_per_atom": -0.348, "energy_above_hull_meV_per_atom": 15, "cohesive_energy_eV_per_atom": 5.72, "band_gap_eV": 0.0, "states_at_fermi_level_per_eV_per_atom": 0.16, "unenhanced_sommerfeld_coefficient_mJ_per_K2_per_mol_of_atoms": 0.39, "density_g_per_cm3": 5.2, "volume_Å3_per_atom": 9.13, "magnetic_order": "none", "formation_energy_with_spin_orbit_eV_per_atom": -0.347, "band_gap_with_spin_orbit_eV": 0.0, "states_at_fermi_level_with_spin_orbit_per_eV_per_atom": 0.17, "dimensions_of_bonding": 3, "is_polar": false, "nearest_neighbours_Å": {"B–B": 1.75, "Al–B": 2.36, "Ta–B": 2.44, "Mg–B": 2.49}, "neighbours": {"Mg": "12 B (6 at 2.49 and 6 at 2.53 Å) and 6 Mg at 3.03 Å", "Ta": "12 B at 2.44 Å and 6 Ta at 3.03 Å", "Al": "12 B at 2.36 Å", "B1": "3 B at 1.75 Å, 3 Ta at 2.44 Å and 3 Mg at 2.53 Å", "B2": "3 B at 1.75 Å, 3 Al at 2.36 Å and 3 Mg at 2.49 Å"}, "shortest_distances_of_other_pairs_Å": {"Al–Al": 3.03, "Mg–Al": 3.34, "Mg–Ta": 3.53}, "lowest_mixture_of_other_formulas": [{"formula": "MgAlB4", "space_group": "P6/mmm", "share_of_atoms": 0.417, "formation_energy_eV_per_atom": -0.182, "structure_is_from": "the Materials Project"}, {"formula": "MgTa2B6", "space_group": "R-3m", "share_of_atoms": 0.375, "formation_energy_eV_per_atom": -0.664, "structure_is_from": "our own calculations"}, {"formula": "Mg4AlB10", "space_group": "P6/mmm", "share_of_atoms": 0.208, "formation_energy_eV_per_atom": -0.182, "structure_is_from": "the Materials Project"}], "energy_above_that_mixture_meV_per_atom": 15}, "structure": {"cell": {"a": 3.034, "c": 13.741}, "sites": [["Mg", "2e", 0, 0, 0.2567], ["Ta", "1a", 0, 0, 0], ["Al", "1b", 0, 0, 0.5], ["B", "4h", "1/3", "2/3", 0.124], ["B", "4h", "1/3", "2/3", 0.3854]], "relaxed_in": "r²SCAN", "before_relaxation": {"source": "a calculated one, made by putting other elements into a structure from the Materials Project or the Crystallography Open Database and relaxing it with the learned potential PET-OMat", "space_group": "P6/mmm", "cell": {"a": 3.043, "c": 13.733}, "sites": [["Mg", "2e", 0, 0, 0.2537], ["Ta", "1a", 0, 0, 0], ["Al", "1b", 0, 0, 0.5], ["B", "4h", "1/3", "2/3", 0.1241], ["B", "4h", "1/3", "2/3", 0.385]]}}, "notes_on_the_results": {"notes": ["The formation energy is relative to hcp Mg, bcc Ta, fcc Al and α-rhombohedral B.", "No lower state came from starting with parallel or opposed spins."]}, "run_times": {"relaxation_and_ground_state": ["The learned potential PET-MAD, first guess at the structure, which DFT may not use (12 atoms): 11 s on 4 vCPUs (Intel Xeon).", "r²SCAN single point, 6 runs (12 atoms): from 7 s (432 k-points, light settings) to 15 s (1,024 k-points) on 4 vCPUs (AMD EPYC), summing to 59 s.", "r²SCAN single point, 3 runs (24 atoms, spin-polarised, light settings): from 9 s (288 k-points) to 12 s (216 k-points) on 16 vCPUs (AMD EPYC), summing to 31 s.", "r²SCAN relaxation, 2 runs (12 atoms): 9 s (432 k-points, 7 steps) and 12 s (1,024 k-points, 6 steps) on 16 vCPUs (AMD EPYC).", "r²SCAN single point with band energies (12 atoms, 507 k-points, bands at 174 k-points): 9 s on 16 vCPUs (AMD EPYC).", "r²SCAN single point with density of states (12 atoms, 300 k-points, 2,400-point k-mesh for the density of states): 15 s on 4 vCPUs (AMD EPYC).", "r²SCAN+SOC single point with density of states (12 atoms, 300 k-points, 2,400-point k-mesh for the density of states): 13 s on 16 vCPUs (Intel Xeon).", "Together these used 25 vCPU-minutes."]}}